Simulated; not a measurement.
{"formula": "La6Co2C", "space_group": "C2/m", "property": "electric field gradients and quadrupole couplings", "method": {"name": "r²SCAN+rVV10", "program": "dft", "known_error": "These runs use the DFT code's usual PAW data, as the ground state did."}, "notes": ["The gradients are for atoms at rest. Vzz is the tensor's principal value of largest size. A coupling is the size of eQVzz/h, for the isotope's tabulated quadrupole moment Q (Stone, IAEA, INDC(NDS)-0833, 2021). A site's number counts its element's sites in the structure's order.", "At La1, La2, La3 and C, a coarser mesh of k-points may change the gradient by up to a quarter, or by 0.04 × 10²¹ V/m² where it is small.", "The gradients are those of the magnetic state, whose order, uneven filling of the orbitals or slight distortion can give a site a gradient or an asymmetry that the structure's symmetry forbids. Where it makes a site's atoms differ, the largest is given. An NQR line leaves out the hyperfine field of that order, which would split it.", "The remaining notes are on the crystal's structure and ground state.", "r²SCAN puts the magnetic metals Cr, Fe and Co too low in energy beside many of their compounds, so one that has been made can seem unstable, most of all where that element is among its competing phases."], "caution": "The crystal's structure or ground state is in some doubt; see the notes after the results.", "structure": {"cell": {"a": 16.956, "b": 3.934, "c": 7.969, "beta": 102.82}, "sites": [["La", "4i", 0.1512, 0, 0.0485], ["La", "4i", 0.1775, 0, 0.5786], ["La", "4i", 0.4847, 0, 0.7622], ["Co", "4i", 0.3346, 0, 0.6932], ["C", "2a", 0, 0, 0]], "relaxed_in": "r²SCAN+rVV10", "starting_structure": "a calculated one from the Alexandria database"}, "values": {"sites": {"La1": {"Vzz_1e21_V_per_m2": -11.1, "asymmetry": 0.03, "isotope": "139La", "quadrupole_coupling_size_MHz": 55.5, "highest_NQR_line_MHz": 11.9}, "La2": {"Vzz_1e21_V_per_m2": 4.37, "asymmetry": 0.26, "isotope": "139La", "quadrupole_coupling_size_MHz": 21.8, "highest_NQR_line_MHz": 4.63}, "La3": {"Vzz_1e21_V_per_m2": 21.8, "asymmetry": 0.01, "isotope": "139La", "quadrupole_coupling_size_MHz": 109, "highest_NQR_line_MHz": 23.3}, "Co": {"Vzz_1e21_V_per_m2": 9.14, "asymmetry": 0.25, "Vzz_axis": "towards a neighbouring La", "isotope": "59Co", "quadrupole_coupling_size_MHz": 92.8, "highest_NQR_line_MHz": 19.8}, "C": {"Vzz_1e21_V_per_m2": -1.26, "asymmetry": 0.15}}}, "ground_state": {"method": "r²SCAN+rVV10", "program": "dft", "energy_above_hull_meV_per_atom": 87, "magnetic_order": "ferromagnetic", "kind_of_order_is_decided_in_this_method": false}, "notes_on_the_results": {"notes": ["The remaining notes are on the crystal's structure and ground state.", "The crystal's strongest bonds, judged by their lengths, formed layers before its relaxation, and now form a three-dimensional network.", "The magnetic order is undecided, since no order with opposed spins was tried. DFT often gives a metal weak moments that the real one lacks, so this one's may not be real."]}, "run_times": {"this_property": ["r²SCAN+rVV10 single point with electric field gradients (9 atoms, 1,728 k-points, spin-polarised): 9.0 min on 16 vCPUs (Intel Xeon).", "r²SCAN+rVV10 single point with electric field gradients on a coarser k-mesh as a check (9 atoms, 768 k-points, spin-polarised): 2.5 min on 16 vCPUs (Intel Xeon).", "Together these used 3.1 vCPU-hours."]}}